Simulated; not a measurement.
{"formula": "PbNbVO6", "space_group": "P3", "property": "refractive index and optical absorption", "method": {"name": "r²SCAN by independent particles, moved to HSE06's gap, without excitons, local fields, phonons or spin–orbit coupling", "program": "dft", "known_error": "In our tests on 54 crystals with direct gaps over 1.2 eV, it missed the refractive index measured below the gap by 3% on average, while Abbe numbers were about a quarter too high, and absorption near the edge was often only half the measured."}, "notes": ["If p, d or f levels of Pb form a band edge, spin–orbit coupling mixes them, which can brighten a weak or forbidden transition, though not one that parity forbids.", "The onsets share the error of HSE06's gap. In our tests on 25 oxides of early transition metals to which it gave 2 to 4 eV, HSE06 missed the measured gap, mostly an edge of absorption, by 0.4 eV on average, and was usually too wide.", "Coordinates of k are in the reciprocal axes of the conventional cell.", "The remaining notes are on the crystal's structure and ground state.", "In our tests on thirteen oxides of pentavalent V, the gap in r²SCAN was from 13% narrower than the measured one to 30% wider, and more often wider."], "caution": "Some of these results are doubtful; see the notes after them.", "structure": {"cell": {"a": 5.177, "c": 5.33}, "sites": [["Pb", "1a", 0, 0, 0], ["Nb", "1b", "1/3", "2/3", 0.4365], ["V", "1c", "2/3", "1/3", 0.5417], ["O", "3d", 0.3804, 0.0147, 0.2839], ["O", "3d", 0.4004, 0.3897, 0.6911]], "relaxed_in": "r²SCAN", "starting_structure": "a calculated one from the Alexandria database"}, "values": {"refractive_index_at_long_wavelengths": 2.33, "electronic_permittivity": 5.42, "refractive_index_at_589_nm": 2.45, "refractive_index_at_589_nm_by_polarisation": {"across c": 2.52, "along c": 2.3}, "birefringence_at_long_wavelengths": 0.196, "birefringence_at_589_nm": 0.221, "abbe_number": 13, "onset_of_direct_absorption_at_1_per_μm_eV": 3.27, "onset_above_band_gap_eV": 0.32, "onset_of_direct_absorption_at_10_per_μm_eV": 3.58, "direct_absorption_at_589_nm_per_μm": 0, "efficiency_of_an_ideal_solar_cell_0.5_μm_thick_by_direct_absorption_percent": 2.1}, "ground_state": {"method": "r²SCAN", "program": "dft", "energy_above_hull_meV_per_atom": 41, "magnetic_order": "none"}, "notes_on_the_results": {"notes": ["Every transition is moved up by 0.90 eV, which makes the least direct gap 3.22 eV, as in HSE06. The band gap in HSE06 is 2.95 eV, and without phonons nothing is absorbed between the two.", "The transition across r²SCAN's least direct gap, at a point near k = (0, 0, 0.46), is weak: its Kane energy 2|p|²/m is 0.10 eV, as a mean over polarisations (0.15 across c and 0.00 along c). No transition at that point up to 3.0 eV higher has a mean Kane energy of 1 eV.", "The polarisations' onsets lie close together: their spread, from where one reaches 1 per μm to where all do, is 0.06 eV.", "Up to 10 eV, the mean ε₂, smoothed by 0.1 eV, has 5 peaks, of which the lowest in energy and the most prominent are 5.4 at 3.8 eV, 6.9 at 4.8 eV, 5.6 at 5.6 eV and 7.0 at 7.4 eV.", "Sunlight (AM1.5G) offers 2.1 mA/cm² above the band gap of 2.95 eV, of which a film 500 nm thick on a mirror, with no reflection at its front, absorbs 0.9 by direct transitions. With only the radiative loss of a perfect absorber with that gap, a film's efficiency would be 2.1%.", "Spin–orbit coupling, which is left out, narrows the least direct gap by 0.11 eV, and may move the onsets by as much."]}, "run_times": {"this_property": ["HSE06 single point with band energies (9 atoms, 81 k-points, bands at 4 k-points): 10 s on 16 vCPUs (AMD EPYC).", "r²SCAN single point with independent-particle optics (9 atoms, 150 k-points, 75-point k-mesh for the optics, 76 bands, k·p interpolation between the k-points): 51 s on 4 vCPUs (Intel Xeon).", "r²SCAN single point with independent-particle optics (9 atoms, 150 k-points, 1 k-point for the optics, 24 empty bands): 32 s on 4 vCPUs (Intel Xeon).", "Together these used 8.2 vCPU-minutes."]}}